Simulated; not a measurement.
{"formula": "AcAgTeSe", "space_group": "R-3m", "property": "Bader charges", "method": {"name": "r²SCAN+rVV10, with Bader's analysis of the density", "program": "our DFT code", "known_error": "In our tests on over 100 crystals, our DFT code's and VASP's mean charges of an element differed by 0.01 e in the median, and by about 0.3 e at most, in perchlorates, where our DFT code's match a calculation with all the electrons."}, "notes": ["A Bader charge is not an oxidation state: in a salt it's usually smaller, and in an alloy it also counts how the atoms share the space.", "Our own script averages the atoms' charges, and gives any maximum of the density on a bond between two like atoms of a non-metal or metalloid to those atoms.", "The values leave out spin–orbit coupling.", "The remaining notes are on the crystal's structure and ground state.", "r²SCAN+rVV10 puts Cu's and Ag's filled d levels too high, so such a compound's gap is typically 0.6 to 1.1 eV too narrow, and can close.", "With spin–orbit coupling a gap in r²SCAN+rVV10 is usually too narrow, so it needn't be nearer the real one than the gap without."], "values": {"mean_charges_e": {"Ag": 0.18, "Ac": 1.97, "Te": -0.86, "Se": -1.29}, "mean_basin_volumes_Å3": {"Ag": 24.1, "Ac": 26.0, "Te": 38.9, "Se": 35.6}}, "structure": {"cell": {"a": 4.899, "c": 35.974}, "sites": [["Ag", "6c", 0, 0, 0.1972], ["Ac", "6c", 0, 0, 0.3913], ["Te", "6c", 0, 0, 0.1163], ["Se", "6c", 0, 0, 0.3028]], "relaxed_in": "r²SCAN+rVV10", "starting_structure": "a calculated one from the Alexandria database"}, "ground_state": {"method": "r²SCAN+rVV10", "program": "our DFT code", "energy_above_hull_meV_per_atom": 59, "magnetic_order": "none"}, "run_times": {"this_property": ["Our DFT code, r²SCAN+rVV10 single point with Bader charges (8 atoms, 200 k-points): 63 s on 4 vCPUs (Intel Xeon)."]}}